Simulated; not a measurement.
{"formula": "SrHgCd2F8", "space_group": "Pmmm", "property": "spin–orbit splittings at the band edges", "method": {"name": "r²SCAN with spin–orbit coupling", "program": "dft", "known_error": "In our tests on 11 semiconductors with no atom heavier than tellurium, r²SCAN's split-off energies were typically 5% under the measured ones (in Carrier and Wei, arXiv:cond-mat/0403409), while its gaps are usually too narrow, and its spin splittings have had only one test against measurement (Sakano et al., arXiv:1205.3005)."}, "notes": ["The bands, and so the gap, were made self-consistent with spin–orbit coupling, with no atom moved.", "The crystal has an inversion, which with time reversal keeps every level twofold, so no band's spins are split.", "The remaining notes are on the crystal's structure and ground state.", "The gap of a halide in r²SCAN is typically 25 to 35% too narrow, by our tests.", "With spin–orbit coupling a gap in r²SCAN is usually too narrow, so it needn't be nearer the real one than the gap without."], "values": {"r²SCAN_gap_without_the_coupling_eV": 3.13, "r²SCAN_gap_with_the_coupling_eV": 2.94, "valence_top_at": "Γ", "conduction_bottom_at": "Γ", "valence_spin_splitting_meV": 0, "valence_spin_splitting_coefficient_α_eV_Å": 0, "conduction_spin_splitting_meV": 0, "conduction_spin_splitting_coefficient_α_eV_Å": 0}, "structure": {"cell": {"a": 3.913, "b": 5.558, "c": 7.771}, "sites": [["Sr", "1a", 0, 0, 0], ["Hg", "1c", 0, 0, 0.5], ["Cd", "2t", 0.5, 0.5, 0.2546], ["F", "2o", 0.5, 0.2656, 0], ["F", "2p", 0.5, 0.2563, 0.5], ["F", "4u", 0, 0.2617, 0.2563]], "relaxed_in": "r²SCAN", "starting_structure": "a calculated one from the Alexandria database"}, "ground_state": {"method": "r²SCAN", "program": "dft", "energy_above_hull_meV_per_atom": 15, "magnetic_order": "none"}, "notes_on_the_results": {"notes": ["Without the coupling, neither edge is a threefold level that lies clear of the other bands, so no split-off energy is given."]}, "run_times": {"this_property": ["r²SCAN+SOC single point with band energies (12 atoms, 48 k-points, with a search for the band edges over many further k-points): 19 s on 16 vCPUs (Intel Xeon)."]}}